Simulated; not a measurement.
{"formula": "Au5Ge2Bi2", "space_group": "C2/m", "property": "Bader charges", "method": {"name": "r²SCAN, with Bader's analysis of the density", "program": "our DFT code", "known_error": "In our tests on over 100 crystals, our DFT code's and VASP's mean charges of an element differed by 0.01 e in the median, and by about 0.3 e at most, in perchlorates, where our DFT code's match a calculation with all the electrons."}, "notes": ["Sites are numbered by element in the order of the structure's list, and are given only where an element's atoms differ by 0.05 e or more.", "A Bader charge is not an oxidation state: in a salt it's usually smaller, and in an alloy it also counts how the atoms share the space.", "Our own script averages the atoms' charges, and gives any maximum of the density on a bond between two like atoms of a non-metal or metalloid to those atoms.", "Electrons between the atoms, as in an electride, count as an atom's unless the density has a maximum there.", "The values leave out spin–orbit coupling."], "structure": {"cell": {"a": 13.778, "b": 4.555, "c": 7.821, "beta": 119.05}, "sites": [["Au", "2a", 0, 0, 0], ["Au", "4i", 0.178, 0, 0.4178], ["Au", "4i", 0.3877, 0, 0.0532], ["Ge", "4i", 0.3994, 0, 0.7222], ["Bi", "4i", 0.1581, 0, 0.7782]], "relaxed_in": "r²SCAN", "starting_structure": "a calculated one from the Alexandria database"}, "values": {"mean_charges_e": {"Au": -0.45, "Ge": 0.51, "Bi": 0.62}, "charges_of_unlike_sites_e": {"Au1": -0.15, "Au2": -0.43, "Au3": -0.62}, "mean_basin_volumes_Å3": {"Au": 23.7, "Ge": 17.8, "Bi": 30.1}}, "ground_state": {"method": "r²SCAN", "program": "our DFT code", "energy_above_hull_meV_per_atom": 113, "magnetic_order": "none"}, "run_times": {"this_property": ["Our DFT code, r²SCAN single point with Bader charges (9 atoms, 480 k-points): 14 s on 16 vCPUs (AMD EPYC)."]}}